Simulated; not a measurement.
{"material": "TaN on CdS(10-10)", "family": "semiconductors under one contact", "design": {"semiconductor": "CdS", "face": "(10-10)", "contact": "TaN"}, "name": "TaN on CdS(10-10)", "semiconductor": "CdS", "semiconductor_face": "(10-10)", "contact": "TaN", "contact_structure": "rock salt", "contact_space_group": "Fm-3m", "spin": "none, so any magnetic order is left out", "terminating_element": null, "segregated_element": null, "method": "Periodic cells of alternating semiconductor and contact, each with two interfaces and its own orientation of the contact, which takes the strain. The learned potential PET-MAD chose each cell's endings and arrangement. Our DFT code then relaxed all but the semiconductor's middle in r²SCAN (PAW, 480 eV). A barrier joins r²SCAN's Fermi level to the bulk's HSE06 band edges through the electrostatic potential in that middle, with spin–orbit coupling in the valence edge. It and the interface energy are means of the cell's two interfaces. The interface energy is against the bulk semiconductor and a bulk supercell of the strained contact that is free to distort, at the chemical potentials given, which are in the middle of any range that is left free, and against the pure element for any added atoms. That supercell has the area in which the cell was searched, and is at least 8 Å thick. The interface energy with no reservoir has each cell at the potentials that favour it least, of those that the two crystals allow. A relaxation has settled once its forces are under 0.12 eV/Å and the next step promises under 0.03 eV, or once they are under 0.35 eV/Å and two steps have gained under 0.03 eV.", "check_against_measurements": {"summary": "The calculated electron barriers were compared with 84 published values, for cleanly laid metals and a few silicides on 16 semiconductors, and their difference between two semiconductors under one contact was 0.42 eV off (root mean square), or 0.38 eV without two partly finished cases. Diamond, SiC, GaN and ZnO were then set aside, as their barriers had been 0.6 to 1.2 eV off in separate checks of changing the contact, and on the other eleven it was 0.30 eV off, against 0.58 eV for predicting none, with barriers that were 0.16 eV too low on average, and nearly 0.4 eV on ZnS, ZnTe and CdTe. The difference between two contacts on one III–V crystal was worse than predicting none, and so was that between two nitrides or other such compounds on Si or Ge. On Ge, counting a later comparison, six of the seven contacts that were calculated under 0.35 eV measure 0.49 to 0.60. The ordered alloys, InAs, GaSb, AlSb, AlP, BP, BAs, BeTe, CdSe, the polar faces of CdS, compound contacts on any of these but Si and Ge, hole barriers, interface energies and the effect of changing the face are unchecked.", "properties": {"electron barrier": {"bar": "missed, with an error in a change of 0.42 eV, against a bar of 0.40 and 1.50 for predicting no change, once two partly finished cases are counted", "least_change_taken_as_resolved": "0.45 eV"}}, "failed": {"a barrier's change between two contacts on one III–V crystal": "an error in a change of 0.22 eV, against a bar of 0.40 and 0.17 for predicting no change", "a barrier's change between two nitrides or other such compounds on Si or Ge": "an error in a change of 0.36 eV, against a bar of 0.40 and 0.26 for predicting no change"}}, "notes": ["with one cell, the barrier is that of the arrangement found, and another search could give a different one", "every interface is clean and at 0 K; the search lets the outer 3 to 4 Å of each crystal mix, which for a reactive metal can take up most or all of the contact, as that may be only 11 Å thick", "the search is short and can miss the lowest arrangement, and the barriers have no image lowering or band bending", "the k-mesh is shifted to leave out the zone's centre, so states at a band's very edge aren't sampled; a negative barrier means that the Fermi level lies in the band, and its size is rough", "VASP supplied the band edges' small steps from the k-mesh to the true extrema, and the spin–orbit shift"], "caution": "Some of these results are doubtful; see the notes after them.", "electron_barrier_eV": 0.2, "hole_barrier_eV": 1.97, "hse06_band_gap_eV": 2.16, "interface_energy_J_per_m2": 0.22, "interface_energy_with_no_reservoir_J_per_m2": 1.13, "values_are": "means over the cells", "cells_without_a_result": 0, "barrier_standard_error_eV": 0.14, "barrier_standard_error_is": "from the 0.14 eV by which such a contact's cells usually scatter", "chemical_potentials_against_the_elements_eV": {"Cd": -0.81, "S": -0.81, "Ta": -0.96, "N": -0.96}, "cells": [{"contact_face": "(111)", "contact_strains_percent": [1.4, -4.9], "area_angstrom2": 56.5, "formula": "Cd26N42S28Ta37", "electron_barrier_eV": 0.2, "hole_barrier_eV": 1.97, "interface_energy_J_per_m2": 0.22, "rough_electron_barriers_at_the_semiconductors_upper_and_lower_faces_from_the_field_in_its_middle_eV": [0.12, 0.27], "k_mesh": [4, 4, 1], "largest_force_eV_per_angstrom": 0.117, "relaxation_settled": true, "thickest_mixed_layer_angstrom": 0.0, "contact_atoms": 79, "contact_atoms_over_3.6_angstrom_from_the_semiconductors": 58, "structure_from_the_learned_potential": {"lattice_angstrom": [[4.17, 6.778, 0.0], [-4.17, 6.778, 0.0], [-0.236, -2.072, 39.675]], "species": ["N", "N", "N", "N", "N", "N", "N", "Ta", "Ta", "Ta", "Ta", "Ta", "Ta", "N", "N", "N", "N", "N", "N", "N", "Ta", "Ta", "Cd", "S", "S", "S", "S", "Cd", "Cd", "Cd", "Cd", "S", "S", "Cd", "S", "Cd", "S", "Cd", "S", "Cd", "S", "Cd", "S", "Cd", "S", "Cd", "S", "Cd", "S", "Cd", "S", "Cd", "S", "Cd", "S", "Cd", "S", "Cd", "S", "Cd", "S", "Cd", "S", "Cd", "S", "S", "S", "Cd", "Cd", "Cd", "Cd", "S", "S", "S", "S", "Cd", "Ta", "Ta", "N", "N", "N", "N", "N", "N", "N", "Ta", "Ta", "Ta", "Ta", "Ta", "Ta", "N", "N", "N", "N", "N", "N", "N", "Ta", "Ta", "Ta", "Ta", "Ta", "Ta", "Ta", "N", "N", "N", "N", "N", "N", "N", "Ta", "Ta", "Ta", "Ta", "Ta", "Ta", "Ta", "N", "N", "N", "N", "N", "N", "N", "Ta", "Ta", "Ta", "Ta", "Ta", "Ta", "Ta"], "cartesian_positions_angstrom": [[-0.625, 8.963, -16.063], [-1.115, 6.009, -16.019], [0.039, 11.855, -15.876], [-1.569, 3.133, -16.025], [2.035, 7.059, -16.046], [0.601, 1.229, -15.928], [1.365, 3.981, -15.94], [0.139, 7.349, -14.857], [-2.895, 6.308, -14.728], [-0.473, 4.425, -14.674], [2.4, 5.407, -14.673], [-2.311, 9.173, -14.504], [2.88, 8.333, -14.456], [0.107, 2.757, -13.637], [3.703, 6.701, -13.613], [-1.148, 10.545, -13.564], [-2.245, 4.676, -13.612], [0.691, 5.747, -13.483], [-1.518, 7.583, -13.456], [1.196, 8.451, -13.231], [0.598, 10.323, -12.863], [-0.034, 6.982, -12.128], [-0.056, 0.186, -11.391], [0.117, 11.173, -10.697], [-0.057, 4.961, -10.683], [-2.008, 7.72, -10.403], [1.879, 7.673, -10.344], [1.898, 3.476, -10.209], [-1.82, 3.358, -9.883], [-2.049, 6.775, -7.952], [2.01, 6.696, -7.881], [2.084, 4.162, -7.76], [-2.046, 4.239, -7.579], [0.055, 3.278, -6.531], [-0.016, 0.744, -6.736], [-0.012, 10.127, -6.572], [-0.019, 7.585, -6.663], [0.0, 0.003, -4.214], [0.0, 11.004, -4.214], [0.0, 6.781, -4.214], [0.0, 4.226, -4.214], [2.085, 3.392, -3.01], [-2.085, 7.615, -3.01], [-2.085, 3.392, -3.01], [2.085, 7.615, -3.01], [-2.085, 6.781, -0.602], [-2.085, 4.226, -0.602], [2.085, 6.781, -0.602], [2.085, 4.226, -0.602], [0.0, 10.169, 0.602], [0.0, 7.615, 0.602], [0.0, 3.392, 0.602], [0.0, 0.837, 0.602], [0.0, 6.781, 3.01], [0.0, 4.226, 3.01], [0.0, 0.003, 3.01], [0.0, 11.004, 3.01], [-2.085, 3.392, 4.214], [2.085, 7.615, 4.214], [2.085, 3.392, 4.214], [-2.085, 7.615, 4.214], [2.141, 6.66, 6.543], [2.043, 4.136, 6.74], [-2.08, 6.672, 6.52], [-2.104, 4.144, 6.699], [0.026, 7.598, 7.563], [0.035, 0.812, 7.672], [-0.058, 3.344, 8.007], [-0.025, 10.138, 7.959], [-0.135, 6.631, 9.834], [-3.89, 6.752, 10.023], [0.166, 11.023, 10.406], [-0.313, 4.197, 10.518], [-1.928, 8.318, 10.508], [2.108, 7.659, 10.713], [2.038, 4.96, 11.513], [1.978, 9.724, 12.102], [-1.324, 8.593, 12.758], [0.602, 8.361, 13.257], [-0.783, 2.482, 13.42], [1.104, 11.102, 13.365], [-1.96, 10.294, 13.405], [-2.491, 7.333, 13.559], [2.787, 6.326, 13.625], [-0.118, 5.386, 13.66], [1.045, 6.725, 14.481], [-0.532, 11.466, 14.537], [-0.036, 0.811, 14.54], [-1.935, 5.681, 14.696], [0.496, 3.707, 14.557], [1.609, 9.558, 14.805], [1.598, 5.029, 15.982], [-3.812, 6.011, 16.004], [2.252, 7.877, 16.042], [-0.637, 6.908, 15.923], [0.9, 2.112, 15.988], [-0.226, 9.883, 15.856], [-1.207, 4.037, 15.917], [1.131, 11.098, 17.146], [-2.399, 7.264, 17.113], [-1.896, 10.042, 17.114], [-0.819, 2.49, 17.331], [2.781, 6.27, 17.336], [-0.221, 5.284, 17.328], [0.35, 8.327, 17.128], [1.511, 9.51, 18.628], [-2.111, 5.661, 18.569], [-1.36, 8.513, 18.652], [-0.036, 0.783, 18.382], [-0.691, 11.376, 18.477], [0.643, 3.626, 18.501], [0.999, 6.701, 18.421], [-3.852, 6.004, 19.89], [0.906, 1.993, 19.89], [1.657, 5.072, 19.774], [-1.213, 4.01, 19.721], [2.343, 7.821, 19.754], [-0.67, 6.758, 19.749], [-0.209, 9.866, 19.942], [1.178, 11.09, 20.973], [-2.36, 7.196, 21.076], [-2.059, 10.168, 21.092], [-0.853, 2.421, 21.197], [2.705, 6.29, 21.261], [-0.126, 5.259, 21.23], [0.483, 8.137, 21.022], [-0.047, 0.743, 22.358], [0.475, 3.61, 22.528], [1.009, 6.657, 22.571], [-2.062, 5.543, 22.452], [1.499, 9.499, 22.47], [-1.246, 8.593, 22.445], [-0.62, 11.373, 22.344]]}, "structure_relaxed_in_r2scan": {"lattice_angstrom": [[4.17, 6.778, 0.0], [-4.17, 6.778, 0.0], [-0.324, -2.002, 39.65]], "species": ["N", "N", "N", "N", "N", "N", "N", "Ta", "Ta", "Ta", "Ta", "Ta", "Ta", "N", "N", "N", "N", "N", "N", "N", "Ta", "Ta", "Cd", "S", "S", "S", "S", "Cd", "Cd", "Cd", "Cd", "S", "S", "Cd", "S", "Cd", "S", "Cd", "S", "Cd", "S", "Cd", "S", "Cd", "S", "Cd", "S", "Cd", "S", "Cd", "S", "Cd", "S", "Cd", "S", "Cd", "S", "Cd", "S", "Cd", "S", "Cd", "S", "Cd", "S", "S", "S", "Cd", "Cd", "Cd", "Cd", "S", "S", "S", "S", "Cd", "Ta", "Ta", "N", "N", "N", "N", "N", "N", "N", "Ta", "Ta", "Ta", "Ta", "Ta", "Ta", "N", "N", "N", "N", "N", "N", "N", "Ta", "Ta", "Ta", "Ta", "Ta", "Ta", "Ta", "N", "N", "N", "N", "N", "N", "N", "Ta", "Ta", "Ta", "Ta", "Ta", "Ta", "Ta", "N", "N", "N", "N", "N", "N", "N", "Ta", "Ta", "Ta", "Ta", "Ta", "Ta", "Ta"], "cartesian_positions_angstrom": [[-0.66, 8.887, -16.082], [-1.168, 6.052, -15.969], [0.008, 11.841, -15.862], [-1.524, 3.094, -16.04], [2.104, 7.082, -16.043], [0.74, 1.167, -15.973], [1.38, 3.95, -16.066], [0.144, 7.392, -14.814], [-2.955, 6.225, -14.723], [-0.395, 4.443, -14.737], [2.273, 5.429, -14.668], [-2.346, 9.274, -14.491], [2.771, 8.34, -14.433], [0.077, 2.718, -13.655], [3.667, 6.726, -13.654], [-1.163, 10.585, -13.561], [-2.283, 4.63, -13.631], [0.518, 5.769, -13.409], [-1.598, 7.6, -13.52], [1.107, 8.476, -13.226], [0.558, 10.351, -12.815], [-0.106, 7.079, -12.092], [-0.084, 0.342, -11.484], [0.1, 11.337, -10.692], [-0.056, 5.139, -10.501], [-2.048, 7.822, -10.428], [1.854, 7.779, -10.348], [1.904, 3.588, -10.231], [-1.855, 3.472, -9.902], [-2.036, 6.803, -7.987], [2.002, 6.735, -7.923], [2.087, 4.198, -7.731], [-2.058, 4.272, -7.548], [0.05, 3.29, -6.554], [-0.012, 0.759, -6.729], [-0.017, 10.13, -6.586], [-0.019, 7.599, -6.646], [0.0, 0.003, -4.214], [0.0, 11.004, -4.214], [0.0, 6.781, -4.214], [0.0, 4.226, -4.214], [2.085, 3.392, -3.01], [-2.085, 7.615, -3.01], [-2.085, 3.392, -3.01], [2.085, 7.615, -3.01], [-2.085, 6.781, -0.602], [-2.085, 4.226, -0.602], [2.085, 6.781, -0.602], [2.085, 4.226, -0.602], [0.0, 10.169, 0.602], [0.0, 7.615, 0.602], [0.0, 3.392, 0.602], [0.0, 0.837, 0.602], [0.0, 6.781, 3.01], [0.0, 4.226, 3.01], [0.0, 0.003, 3.01], [0.0, 11.004, 3.01], [-2.085, 3.392, 4.214], [2.085, 7.615, 4.214], [2.085, 3.392, 4.214], [-2.085, 7.615, 4.214], [2.146, 6.676, 6.562], [2.063, 4.152, 6.73], [-2.069, 6.67, 6.529], [-2.088, 4.149, 6.684], [0.027, 7.615, 7.552], [0.05, 0.833, 7.643], [-0.036, 3.36, 8.017], [-0.005, 10.154, 7.989], [-0.17, 6.628, 9.833], [-3.879, 6.837, 10.038], [0.224, 11.093, 10.401], [-0.27, 4.195, 10.515], [-1.899, 8.378, 10.484], [2.089, 7.76, 10.644], [2.072, 5.061, 11.532], [1.946, 9.758, 12.099], [-1.348, 8.606, 12.754], [0.598, 8.378, 13.241], [-0.826, 2.505, 13.474], [1.04, 11.071, 13.362], [-2.022, 10.3, 13.342], [-2.549, 7.348, 13.479], [2.703, 6.329, 13.609], [-0.2, 5.36, 13.634], [0.938, 6.741, 14.445], [-0.596, 11.498, 14.558], [-0.072, 0.767, 14.524], [-2.062, 5.701, 14.664], [0.516, 3.731, 14.497], [1.578, 9.56, 14.822], [1.536, 5.04, 15.939], [-3.917, 6.089, 16.016], [2.139, 7.897, 16.033], [-0.73, 6.869, 15.856], [0.814, 2.162, 15.951], [-0.3, 9.792, 15.724], [-1.293, 4.042, 15.945], [0.957, 11.14, 17.06], [-2.452, 7.324, 17.068], [-1.869, 10.058, 17.073], [-0.86, 2.499, 17.374], [2.672, 6.275, 17.323], [-0.262, 5.283, 17.331], [0.186, 8.288, 17.099], [1.414, 9.547, 18.498], [-2.202, 5.685, 18.473], [-1.457, 8.547, 18.648], [-0.11, 0.775, 18.334], [-0.773, 11.413, 18.475], [0.63, 3.628, 18.471], [0.956, 6.727, 18.439], [-3.88, 6.07, 19.839], [0.856, 1.976, 19.874], [1.584, 5.054, 19.756], [-1.3, 4.028, 19.666], [2.274, 7.938, 19.712], [-0.736, 6.742, 19.708], [-0.286, 9.906, 19.913], [1.113, 11.107, 20.903], [-2.41, 7.227, 21.063], [-2.146, 10.151, 21.108], [-0.87, 2.48, 21.221], [2.564, 6.319, 21.18], [-0.147, 5.284, 21.169], [0.408, 8.166, 20.969], [-0.148, 0.696, 22.255], [0.374, 3.723, 22.591], [0.928, 6.732, 22.59], [-2.122, 5.549, 22.331], [1.433, 9.517, 22.428], [-1.242, 8.625, 22.431], [-0.714, 11.404, 22.279]]}}], "notes_on_the_results": {"notes": ["at this strain the contact's ideal crystal is unstable, and distorts in the cell as it does in the bulk; the interface energy is rough, since a thin film needn't distort just as that bulk does, and each 0.03 eV an atom between them is worth about 0.3 J/m², or 34% of a typical 1 J/m²", "at electron barriers under 0.18 eV the Fermi level is inside r²SCAN's own conduction band, whose electrons may hold the barrier up", "the search could add or remove atoms at the chemical potentials given, as if from a reservoir, and the interface energy includes what that gained; had the two crystals been their only source, with pure elements left over, the same cells would give 1.13 J/m², or less if those elements reacted in turn", "the calculated gap is 0.2 to 0.4 eV narrower than the measured one"]}, "run_times": ["structure search with the learned potential PET-MAD (133 atoms): 1,069 s on 16 vCPUs (AMD EPYC).", "r²SCAN relaxation in our DFT code (133 atoms): 588 s on 16 vCPUs (Intel Xeon).", "r²SCAN single point in our DFT code (133 atoms): 932 s on 16 vCPUs (Intel Xeon).", "relaxation of the strained bulk contact with the learned potential PET-MAD (2 atoms): 25 s on 4 vCPUs (AMD EPYC).", "relaxations of a shaken bulk supercell with the learned potential PET-MAD (56 atoms): 68 s on 16 vCPUs (AMD EPYC).", "r²SCAN relaxation of a bulk supercell of the contact in our DFT code (56 atoms): 332 s on 16 vCPUs (Intel Xeon).", "r²SCAN single point of a bulk supercell of the contact in our DFT code, 2 runs (56 atoms): 66 to 89 s each on 16 vCPUs (AMD EPYC).", "r²SCAN single points of the bulk references in our DFT code (2 atoms): 4 s on 16 vCPUs (AMD EPYC)."]}